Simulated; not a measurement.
{"material": "A free film of anatase (I4₁/amd) TiO2 with (101) faces, 3 layers of cations thick, at its crystal's own lattice, bare", "series": ["A free film of anatase (I4₁/amd) TiO2 with (101) faces, at its crystal's own lattice, bare. What changes is the thickness."], "method": "Plane-wave PAW DFT in VASP 6.6.1, with static nuclei and a 600 eV cutoff, on a neutral periodic film of Ti6O12 with 14 Å of vacuum and a dipole correction. It was cut from the crystal's r²SCAN+rVV10 structure (indexed on a cell of 3.775, 3.775 and 9.530 Å at 90.0°, 90.0° and 90.0°), with a face of 3.775 × 5.462 Å at 69.8°. Energies are on a 2×3 k-mesh that is shifted off Γ. Levels are on a 4×2 one with Γ, which can miss a band's edge, and so are HSE06's energies, as differences from r²SCAN+rVV10's. One-shot HSE06 is HSE06's energy and levels on r²SCAN+rVV10's orbitals, without self-consistency. There is no vibrational energy, substrate or electrode. The learned potential PET-MAD, with an electrostatic term of ours, relaxed 262 arrangements of a face on 2 cuts of the crystal, with the inside held, and then 15 whole films. With its steps, r²SCAN+rVV10 relaxed 1 structure. No larger cell was searched, and no other phase unless the film fell into it. Every atom was free, with no symmetry. The other functionals' values are single points on that structure and on its crystal's. Quantum ESPRESSO's are from its version 7.5, on PseudoDojo's norm-conserving files at 90 Ry. By our own marks, a film keeps its phase if at most a twentieth of its middle layers' bonds break, as few are new, and as vectors they lie within 0.35 Å of the crystal's on average. A bond that moves by over 1.2 Å counts as broken.", "known_errors": ["r²SCAN+rVV10's bare surface energies, as means over Wulff shapes, against 17 measured on oxides, nearly all by calorimetry on powders: 28% off on average (our mark is 25%), and 7 are too large in size; the changes between them are 79% off (mark 50%), and 37 of 49 go the right way. This missed our marks. The measurements disagree too: monoclinic ZrO2 has 3.45 J/m² by its heat of solution (Radha et al., 2009), and 1.93 by that of adsorbing water (Drazin and Castro, 2015).", "r²SCAN+rVV10's shifts of the outer atoms, against 18 from diffraction on TiO2, Al2O3, MgO and ZnO: 64% off on average (our mark is 40%), and 12 are too large in size; 16 of 18 have the right sign. This missed our marks.", "The crystals' ionisation energies in HSE06, one-shot or self-consistent, against 9 from photoemission on oxides and GaN: 7% off on average (our mark is 10%), and 3 are too large in size; the changes between them are 71% off (mark 50%), and 24 of 27 go the right way. This missed our marks.", "A search with twice the effort, from another seed, found a lower form, by over 0.02 J/m², in 0 of 40 bare films that keep their phase. The largest gain was 0.00 J/m², or 0% of their mean surface energy.", "The records give the forms so found, but a film with no such start may have missed as much.", "In PBEsol, Quantum ESPRESSO's energies for each area differ from VASP's by 1.1% on average, in 82 of our bare films.", "On average over the 83 of our bare TiO2 films that had both, one-shot HSE06 differs from self-consistent HSE06 by 1.2% in the energy for each area, -0.04 eV (-0.4%) in the ionisation energy and +0.40 eV (+10.1%) in the gap.", "All these functionals put the anatase, brookite and α-PbO₂-type crystals under rutile, but calorimetry has the first two 27 and 7 meV per cation over it (Ranade et al., 2002), so comparisons of TiO2's phases are biased against rutile."], "thickness_at_the_crystal's_density_nm": 1.05, "r²SCAN+rVV10_phase": "Of the 18 bonds that its middle has as cut, it has broken 0, and it has made 0 new. As vectors they lie 0.17 Å from the crystal's. The coordination there is 5.9. So it keeps its phase.", "energies": {"about": "The film's energy over that of its crystal, for the area of its two faces, so it's their mean.", "surface_energy_J_per_m2": {"r²SCAN+rVV10": 0.823, "r²SCAN": 0.647, "PBEsol": 0.565, "LDA": 0.761, "one-shot HSE06": 0.555, "HSE06": 0.566, "PBEsol in Quantum ESPRESSO": 0.587, "spread_as_percent_of_the_main_value": 33}, "the_compound's_usual_phase": "rutile (P4₂/mnm)", "the_film's_energy_over_that_phase's_crystal_meV_per_cation": {"r²SCAN+rVV10": 327.0, "r²SCAN": 218.0, "PBEsol": 164.1, "LDA": 270.5, "one-shot HSE06": 132.7, "HSE06": 136.2}, "its_own_crystal's_part_of_that_meV_per_cation": {"r²SCAN+rVV10": -4.3, "r²SCAN": -42.5, "PBEsol": -63.4, "LDA": -35.8, "one-shot HSE06": -90.5, "HSE06": -91.7}}, "r²SCAN+rVV10_stress": {"about": "The film's stress beyond its crystal's, as the mean of its two faces. It's positive where a face would shrink, and x is along the cell's first axis.", "surface_stress_N_per_m": {"xx": 2.13, "yy": 0.39, "xy": 0.01}}, "levels_eV": {"the_top's_vacuum_over_the_bottom's": {"r²SCAN+rVV10": 0.0, "r²SCAN": 0.0, "PBEsol": 0.0, "LDA": 0.0, "HSE06": 0.0}, "about_the_edges": "Against the vacuum beside each face. The film's own edges are its last filled and first empty levels, wherever in the film they lie. The crystal's edges are those of the bulk, placed by the mean potential at the middle layers' cations, so they leave out surface states and confinement.", "the_film's_own_edges": {"r²SCAN+rVV10": {"top": {"ionisation_energy": 7.81, "electron_affinity": 4.9}, "bottom": {"ionisation_energy": 7.81, "electron_affinity": 4.9}, "gap": 2.91}, "one-shot HSE06": {"top": {"ionisation_energy": 8.5, "electron_affinity": 4.05}, "bottom": {"ionisation_energy": 8.5, "electron_affinity": 4.06}, "gap": 4.45}, "HSE06": {"top": {"ionisation_energy": 8.54, "electron_affinity": 4.48}, "bottom": {"ionisation_energy": 8.54, "electron_affinity": 4.48}, "gap": 4.06}}, "the_crystal's_edges": {"r²SCAN+rVV10": {"top": {"ionisation_energy": 7.76, "electron_affinity": 5.21}, "bottom": {"ionisation_energy": 7.76, "electron_affinity": 5.21}, "gap": 2.54}, "one-shot HSE06": {"top": {"ionisation_energy": 8.45, "electron_affinity": 4.4}, "bottom": {"ionisation_energy": 8.45, "electron_affinity": 4.4}, "gap": 4.05}, "HSE06": {"top": {"ionisation_energy": 8.5, "electron_affinity": 4.83}, "bottom": {"ionisation_energy": 8.5, "electron_affinity": 4.83}, "gap": 3.67}}}, "r²SCAN+rVV10_structure": {"about": "Coordinations are Hoppe's effective ones, with their weighted bond lengths. An anion's charge is Bader's, with its hydrogens'. A face's anions are those down to 1.2 Å under its outer layer of cations.", "space_group_within_0.05_A": "C2/m", "its_cut_leaves_two_like_faces": true, "the_crystal": {"coordination": 6.0, "bond_A": 1.945, "bader_charge_e": 2.36, "anions": ["4 O on 3 cations at 1.95 Å, -1.18 e"]}, "layers_of_cations_from_the_top": {"coordination": [5.1, 5.9, 5.1], "bond_A": [1.916, 1.94, 1.916], "bader_charge_e": [2.3, 2.35, 2.3]}, "spacings_between_them_A": [3.503, 3.503], "their_changes_from_the_crystal's_percent": [-0.2, -0.2], "each_face's_anions_and_any_foreign_ones_inside": {"top": ["1 O on 2 cations at 1.83 Å, -1.03 e", "2 O on 3 cations at 1.97 Å, -1.21 e"], "bottom": ["1 O on 2 cations at 1.83 Å, -1.03 e", "2 O on 3 cations at 1.97 Å, -1.21 e"]}, "cell_A": [[3.775, 0.0, 0.0], [1.887, 5.125, 0.0], [0.0, 0.0, 23.3]], "fractional_positions": {"O": "0.9458 0.1065 0.6995; 0.6501 0.6984 0.6706; 0.2926 0.4133 0.6396; 0.0074 0.9843 0.5971; 0.7875 0.4242 0.5519; 0.4958 0.0080 0.5112; 0.1429 0.7138 0.4888; 0.8511 0.2976 0.4481; 0.6308 0.7376 0.4029; 0.3453 0.3086 0.3604; 0.9879 0.0234 0.3294; 0.6920 0.6153 0.3005", "Ti": "0.1010 0.7969 0.6611; 0.8302 0.3377 0.6396; 0.9574 0.0851 0.5129; 0.6813 0.6367 0.4871; 0.8075 0.3842 0.3604; 0.5372 0.9249 0.3389"}}, "run_times": ["a search of the faces with the learned potential PET-MAD, 3 runs (18 atoms): 116 to 133 s each on 16 vCPUs (AMD EPYC, Intel Xeon).", "relaxations with the learned potential PET-MAD (18 atoms): 16 s on 8 vCPUs (AMD EPYC).", "a film's PBEsol single point in Quantum ESPRESSO (18 atoms): 136 s on 8 vCPUs (AMD EPYC).", "a crystal's PBEsol single point in Quantum ESPRESSO (6 atoms): 24 s on 8 vCPUs (Intel Xeon)."]}